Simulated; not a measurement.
{"formula": "Mg2Ge", "space_group": "Fm-3m", "property": "vacancy", "of": {"defect": "Ge vacancy", "charge": 0}, "method": {"name": "r²SCAN supercell, relaxed in a fixed cell", "program": "dft", "known_error": "In 25 pure metals the vacancy's energy was 0.3 eV from the measured one on average and up to 1.1 eV off, and five vacancies other than O's in compounds with a gap were 0.2 to 1.1 eV too low; no alloy or metallic compound was checked, and of magnetic compounds only two oxides, whose O vacancies were 0.3 and 0.9 eV too high."}, "notes": ["It is in a supercell of 60 atoms that repeats every 11.9 Å.", "In the compound the chemical potential of Ge is at most its element's, and wherever it is lower, the vacancy costs less by as much.", "This functional tends to spread electrons that may really be localised, with a distortion and a deep level, and no starting structure was made to localise one.", "Only the neutral defect was calculated, though in a crystal with a gap a charged one may cost less."], "caution": "Some of these results are doubtful; see the notes after them.", "structure": {"cell": {"a": 6.367}, "sites": [["Mg", "8c", 0.25, 0.25, 0.25], ["Ge", "4a", 0, 0, 0]], "relaxed_in": "r²SCAN", "starting_structure": "a measured one from the Crystallography Open Database"}, "values": {"formation_energy_with_its_atom_put_in_its_element_eV": 3.12, "the_same_with_no_atom_moved_eV": 3.13, "element_as": "Ge (space group Fd-3m)", "change_of_net_moment_muB": 0.0}, "ground_state": {"method": "r²SCAN", "program": "dft", "energy_above_hull_meV_per_atom": 0, "magnetic_order": "none"}, "notes_on_the_results": {"notes": ["Relaxing moves the nearest atoms: 8 Mg by 0.02 Å inwards on average.", "The crystal's gap in r²SCAN is 0.44 eV, and the vacancy leaves 2.0 electrons in the conduction band or near it. Electrons or holes crowd the band of so small a cell, and an estimate of that, 0.48 eV, has been taken off the energy. Even so, the vacancy's energy can lie 0.5 eV from a lone one's.", "A learned potential (PET-OMat) gave DFT its first guess, and found no other low minimum by pushing the atoms around this vacancy.", "The remaining notes are on the crystal's structure and ground state.", "In r²SCAN, a gap as narrow as this crystal's is often half the real one, or less."]}, "run_times": {"this_property": ["The learned potential PET-OMat, relaxations of a supercell with a vacancy (59 atoms, 1 defect position): 23 s on 16 vCPUs (Intel Xeon).", "r²SCAN relaxation in a fixed cell, 3 runs (2×2×2 k-mesh, 4 steps): from 80 s (59 atoms) to 4.1 min (59 atoms, spin-polarised) on 16 vCPUs (Intel Xeon), summing to 6.9 min.", "r²SCAN single point, 3 runs (59 atoms): from 45 s to 1.9 min (both of those: 2×2×2 k-mesh, spin-polarised) on 16 vCPUs, summing to 3.7 min.", "r²SCAN single point, 3 runs: from 3 s (3 atoms, 160 k-points) to 95 s (59 atoms, 2×2×2 k-mesh) on 4 vCPUs (AMD EPYC), summing to 1.7 min.", "Together these used 3.0 vCPU-hours.", "Its runs, timed or not, include those on the perfect crystal, but not any shared ones behind its element's energy."]}}